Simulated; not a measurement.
{"formula": "MnZr(BO3)2", "space_group": "R-3", "property": "quasiparticle band gap", "method": {"name": "G₀W₀ from r²SCAN, without phonons or spin–orbit coupling, but for the values that name the coupling", "program": "VASP 6.6.1", "known_error": "In our tests on 16 magnetic insulators of 3d metals, G₀W₀ from r²SCAN missed the measured gap, mostly an optical one, by 0.35 eV on average and by 1.1 at worst, and was usually too narrow."}, "notes": ["The d orbitals of Mn are filled as in the ground state, but neither r²SCAN nor G₀W₀ has a U.", "Whether the gap is direct is judged in the zone of the magnetic cell, which is twice as large as the crystal's primitive cell and folds its bands.", "Excitations within a partly filled d shell can absorb light far below this gap.", "VASP gives the quasiparticle levels, in the ground state's magnetic order, and our own scripts extrapolate them in k-points and basis and interpolate them between k-points.", "The remaining notes are on the crystal's structure and ground state.", "r²SCAN+U can choose the wrong magnetic order, or give one to a crystal that really has none."], "caution": "Some of these results are doubtful; see the notes after them.", "values": {"band_gap_eV": 5.37, "gap_type": "direct, or nearly so", "least_direct_gap_eV": 5.37, "numerical_error_eV": 0.17, "band_gap_with_spin_orbit_eV": 5.36, "band_gap_in_r²SCAN_eV": 3.11, "quasiparticle_weight_at_valence_top": 0.75, "quasiparticle_weight_at_conduction_bottom": 0.79}, "structure": {"cell": {"a": 4.829, "c": 15.471}, "sites": [["Mn", "3a", 0, 0, 0], ["Zr", "3b", 0, 0, 0.5], ["B", "6c", 0, 0, 0.2487], ["O", "18f", 0.0137, 0.2917, 0.2478]], "relaxed_in": "r²SCAN+U (U = 1.7 eV on Mn)", "starting_structure": "a calculated one from the Open Quantum Materials Database"}, "ground_state": {"method": "r²SCAN+U", "program": "our DFT code", "energy_above_hull_meV_per_atom": 9, "band_gap_eV": 3.69, "magnetic_order": "antiferromagnetic"}, "notes_on_the_results": {"notes": ["Other k-points, in another valley or along a flat band, lie so near an edge in energy that whether the gap is direct is too close to tell.", "By their charge within the atoms' spheres, the states at the top are 62% Mn d and 28% O p, and those at the bottom 47% Zr d. In these runs r²SCAN's own gap is 3.11 eV. The electrons' permittivity ε∞, in the RPA on r²SCAN's orbitals, is 3.6 on the finest mesh. The quasiparticles' weights Z are 0.75 at the top and 0.79 at the bottom.", "Convergence: meshes of 8 and 12 k-points, with the screening and the empty bands cut off at 100 eV, put the two edge states 5.39 eV apart. Extrapolating the mesh changes that by +0.01 eV, and extrapolating the basis by −0.04 eV. These steps are numerical, and only their sum is G₀W₀'s gap. The basis's effect was found on a coarse mesh, in the chemical cell with parallel spins, with cutoffs of up to 400 eV, and carried to these states by a fit on their orbitals. The gap's numerical error is about ±0.17 eV, mostly from the basis.", "With spin–orbit coupling and the spins along c, the gap is 5.36 eV. The shifts are those of like states in self-consistent r²SCAN+U, at the edges' k-points and others near them in energy. That run has a U of 4 eV, starts from the collinear filling of the d orbitals, and tries no other."]}, "run_times": {"this_property": ["Our DFT code, r²SCAN+U single point with band energies (20 atoms, 256 k-points, bands at 5 k-points, spin-polarised): 25 s on 16 vCPUs (Intel Xeon)."]}}